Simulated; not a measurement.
{"formula": "CdPdF6", "space_group": "R-3", "property": "point defect", "of": {"defect": "Pd vacancy"}, "method": {"name": "r²SCAN supercell at one k-point, searched from several starting structures in PBEsol, corrected for its size, and set against HSE06's band edges", "program": "VASP 6.6.1, with our DFT code for the band edges and the permittivity, and pydefect 0.10.1 for the correction"}, "notes": ["Charges from +2 to −4 were calculated, in a supercell of 64 atoms whose images lie 10.2 Å apart. There, at one mean-value k-point, away from Γ, VASP relaxed 21 defect structures with PBEsol, and then, with r²SCAN, the best at each charge that the defect held. A relaxation stops, often at its first step in the second functional, once it is predicted to gain under 4 meV more in the first or 8 meV in the second, and that gain is counted. One that runs out of steps may have up to 50 meV left. The size correction (after Kumagai and Oba) uses a static permittivity of 5.4 to 6.2 by axis.", "Only the nearest neighbours are listed, so longer bonds may be left out.", "The remaining notes are on the crystal's structure and ground state.", "In our tests on compounds of Rh, Ir, Pd, Pt or Au with oxygen or a halogen, the gap in r²SCAN was typically 30 to 50% narrower than HSE06's, which may itself be too wide."], "caution": "Some of these results are doubtful; see the notes after them.", "values": {"stable_charges": null, "transition_levels": null, "formation_energy_with_fermi_level_at_valence_band_top_eV": null, "formation_energy_with_fermi_level_in_mid_gap_eV": null}, "structure": {"cell": {"a": 5.085, "c": 14.476}, "sites": [["Cd", "3a", 0, 0, 0], ["Pd", "3b", 0, 0, 0.5], ["F", "18f", 0.0217, 0.3673, 0.0892]], "relaxed_in": "r²SCAN", "starting_structure": "a calculated one from the Materials Project"}, "ground_state": {"method": "r²SCAN", "program": "our DFT code", "energy_above_hull_meV_per_atom": 0, "magnetic_order": "none"}, "notes_on_the_results": {"notes": ["The band edges are HSE06's, by our DFT code, 4.1 eV apart. Aligned by the mean electrostatic potential, HSE06's valence-band top lies 1.27 eV below r²SCAN's, and its conduction-band bottom 0.51 eV above r²SCAN's, whose gap is 2.31 eV with the supercell's settings. Unless it is said below, a deep level stays put while those edges move, so its depth changes by that edge's shift.", "The defect's levels aren't settled, since at a charge of −3 the whole cell rearranged. Started from the same rearrangement, the perfect supercell gains nothing that matters in PBEsol, so the rearrangement is the defect's own, and reaches too far for this cell.", "The study goes on without counting those runs of the defect, so none of the numbers below is settled. That leaves no calculated state at a charge of −3, though one there may be stable. It may lie far lower, so any formation energy below may be far too high, and any charge beyond those that were calculated is a guess. As the Fermi level rises through the gap, the defect's charge goes from 0 to −1, then −2, then −4. (0/−1) lies 1.51 eV above the valence-band top and 2.57 eV below the conduction-band bottom. (−1/−2) lies 2.34 eV above the valence-band top and 1.74 eV below the conduction-band bottom. (−2/−4) isn't settled: at a charge of −3, a state that holds its hole may be missing. Whatever that state's energy, the charges −2 and −4 cross 2.70 eV above the valence-band top and 1.38 eV below the conduction-band bottom. The charge of −2 may not be stable at all, since the state at a charge of −3 may lie lower.", "At a charge of −4, its 6 nearest F (at first 1.92 Å away) move about 0.25 Å outwards. At a charge of −2, one F atom nearby moves 1.6 Å, and then has 1 F at 1.88 Å and 2 Cd at 2.26 Å, while 2 other F atoms move 1.0 to 1.3 Å, and two F have formed a bond of 1.55 Å. At a charge of −1, with one unpaired electron and 97% of the atoms' spin on two F, one F atom nearby moves 1.6 Å, and then has 1 F at 1.85 Å and 1 Cd at 2.24 Å, while 2 other F atoms move 0.9 to 1.2 Å, and two F have formed a bond of 1.57 Å. At a charge of 0, one F atom nearby moves 1.6 Å, and then has 1 F at 1.41 Å, while 2 other F atoms move 1.1 to 1.5 Å, and 4 atoms have between them formed 2 F–F bonds of 1.41 to 1.59 Å.", "Formation energy, not settled: 6.35 eV with the Fermi level in mid-gap (6.87 eV at the valence-band top and −0.18 eV at the conduction-band bottom), under the conditions of growth that favour the defect most, with a chemical potential, counted from the element at 0 K, of −3.09 eV for Pd, in equilibrium with F₂ gas at 1000 K and 1 bar and solid CdF₂ from the Materials Project. Under the conditions that favour it least, it costs 1.70 eV more. Where the energy is below zero, the defect would form until it had moved the Fermi level.", "At a charge of −2 the defect can capture a hole from the valence-band top, which frees 2.34 eV. Its luminescence isn't settled, since with the atoms held the charge of −1 didn't stay on the defect, so these numbers are only for information. The atoms then move, by 13.9 amu^½ Å in mass-weighted distance, and give 0.56 eV to phonons, so the emission peaks at 1.79 eV. Of that relaxation, 0.15 eV is the correction for the cell's size, mostly for the ions' polarisation beyond it. The motion and its forces are only those within the cell. By the forces that set off that motion, the phonons' mean energy is 26 meV, and so the Huang–Rhys factor is 22. That makes the band 0.28 eV wide at half its height in the cold, and 0.42 eV at 300 K. The two states' parabolas cross 1.4 eV up, which is the classical barrier to capture without light. Any error in HSE06's gap passes into these energies.", "At a charge of −1 and −3 at least one starting structure didn't settle, or rearranged the whole cell, and is left out. At a charge of −2 or above, the vacancy's holes can bond the anions around it in many ways. So further starting structures brought those anions together, or moved one towards the empty site. The most promising new structures, if any, were also relaxed in r²SCAN, and count where it finds them clearly lower. A still lower one isn't ruled out. Not every starting structure settled in the search for a distortion that traps a hole at a charge of −4, so a lower state at a charge of −3 may have been missed.", "These further numbers aren't settled. At a charge of −3 the search for a trapped hole found one that is bound by 3.23 eV, but without the hole that structure relaxes in PBEsol to 0.30 eV below the counted one at −4. With a calculated band mass of 3.3 free-electron masses, a hydrogen-like model would bind the hole at a charge of −3 by roughly 23 eV, though it doesn't hold for so tight an orbit."], "on_the_method": {"known_error": "This sort of defect wasn't checked systematically, but donors' levels deeper than 0.1 eV were 0.4 eV from measured ones on average, and anion vacancies' 0.6 eV; formation energies were 0.5 eV off for Schottky and Frenkel pairs, nearly all in halides, and a like calculation of neutral oxygen vacancies was 0.8 eV off."}}, "run_times": {"this_property": ["Our DFT code, r²SCAN single point (8 atoms, 98 k-points): 5 s on 4 vCPUs (Intel Xeon).", "Our DFT code, HSE06 single point with band energies (8 atoms, 98 k-points, bands at 1 k-point): 40 s on 16 vCPUs (Intel Xeon).", "Our DFT code, r²SCAN single point with band energies (8 atoms, 196 k-points, bands at 4 k-points): 10 s on 4 vCPUs (Intel Xeon).", "Our DFT code, r²SCAN DFPT Γ-point phonons, permittivity and Born charges with their ground state (8 atoms, 162 k-points, further k-points of its own for the field's response): 20 s on 16 vCPUs (Intel Xeon).", "pydefect, finite-size charge corrections, 28 runs: 2 to 5 s each on 4 vCPUs, summing to 83 s.", "Its runs, timed or not, include those on the perfect crystal, and any on an element, but not those behind its hull of competing phases."]}}